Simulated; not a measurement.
{"formula": "Rb2La2US6", "space_group": "C2/m", "property": "magnetic ordering temperature, exchange couplings and magnons", "method": {"name": "r²SCAN linear response, with a classical Monte Carlo", "program": "The DFT code and UppASD 6.0.2", "known_error": "Our tests had too few crystals with such spins to give its error."}, "notes": ["These values belong to the calculated collinear order, which may well not be the real one, and another order would have others.", "The spins are turned slightly, with all the electrons free to relax, and the energy is mapped on E = −Σ J e·e over pairs of unit vectors, so a positive J favours parallel spins.", "The response is on a k-mesh of 60 points, with 232 empty bands and a smearing of 0.05 eV.", "The Curie–Weiss temperature is much rougher than an ordering temperature, and can have the wrong sign where couplings compete.", "With the same couplings, quantum spins S would have mean-field and Curie–Weiss temperatures (S + 1)/S times as large as these classical ones.", "The remaining notes are on the crystal's structure and ground state.", "A partly filled 5f shell has several states in r²SCAN, and a calculation can end in one that is up to 0.1 eV per atom above the lowest, with another gap and another ranking of the magnetic orders.", "The ground state's moments on uranium are the spins alone, without the orbital moments that spin–orbit coupling brings. The real moments on uranium, and their order, may be quite different, or they may vanish.", "r²SCAN puts the filled 5f levels of uranium too high and the empty ones too low, so the real gap may be much wider than r²SCAN's.", "With spin–orbit coupling a gap in r²SCAN+rVV10 is usually too narrow, so it needn't be nearer the real one than the gap without.", "r²SCAN+rVV10 can choose the wrong magnetic order, or give one to a crystal that really has none."], "caution": "Some of these results are doubtful; see the notes after them.", "structure": {"cell": {"a": 7.316, "b": 12.582, "c": 8.055, "beta": 107.8}, "sites": [["Rb", "4g", 0, 0.1702, 0], ["La", "4h", 0, 0.3342, 0.5], ["U", "2c", 0, 0, 0.5], ["S", "4i", 0.247, 0, 0.3086], ["S", "8j", 0.2218, 0.1602, 0.6915]], "relaxed_in": "r²SCAN+rVV10", "starting_structure": "a calculated one from the Alexandria database"}, "values": {"neel_temperature_K": null}, "ground_state": {"method": "r²SCAN+rVV10", "program": "dft", "energy_above_hull_meV_per_atom": 46, "magnetic_order": "antiferromagnetic"}, "notes_on_the_results": {"notes": ["Because of the f moments of U, none of the figures below is given as a value.", "In this calculation it is an insulator. Its spins are U 2.00 μB, with what they induce around them. Spin–orbit coupling is left out, and the functional describes the f moments of U badly, so what follows may be far from the truth.", "The chief couplings in meV, each with the first atom's number of such neighbours and how their spins lie: U–U −0.23 (2 at 7.28 Å, opposed), +0.09 (2 at 7.28 Å, parallel), +0.06 (2 at 7.32 Å, opposed), +0.01 (2 at 8.06 Å, parallel).", "All of one atom's couplings add up to: U +0.54 meV. In such a sum each counts as positive where it favours this order. The model fades them out between 7 and 14 Å, and each sum is of the faded ones, though the chief couplings are given whole. Pairs that the crystal's symmetry relates have different couplings in this order, which no Heisenberg model on a rigid lattice would give. The couplings are therefore averaged for all but the magnons, and then add up to: U −0.10 meV. In the model, parallel spins lie 0.02 meV per spin above this order, with the structure held.", "Cooled in UppASD, the model ends in another collinear order, 0.27 meV per spin below this order. In that state the U–U pairs at 7.28 Å that are parallel in this order have a mean cosine of −1.00, and the U–U pairs at 7.32 Å that are opposed in this order have a mean cosine of +1.00.", "In a classical Monte Carlo (UppASD) the cooled state orders at 1.1 K, against 1.7 K in mean field. That state isn't the collinear order that was calculated. Couplings from small turns may not hold so far from the calculated order, so they suggest only that turning some spins would lower it. The Curie–Weiss temperature is −0.55 K for these classical spins.", "In our tests this response put near neighbours' couplings up to about 4 meV too far in favour of the order that it started from. With couplings as weak as these, that can decide whether the order is stable, and raise its temperature and its magnons' energies and speeds.", "The remaining notes are on the crystal's structure and ground state.", "In its magnetic order, a distortion strains the crystal by up to 0.2%, which is averaged out in the structure that is given."]}, "run_times": {"this_property": ["r²SCAN single point (22 atoms, 24 k-points, spin-polarised, light settings): 31 s on 16 vCPUs (Intel Xeon).", "r²SCAN single point with exchange couplings (22 atoms, 60 k-points, spin-polarised): 10 min on 32 vCPUs (AMD EPYC).", "UppASD, classical Heisenberg Monte Carlo temperature scan with the model's ground state and spin waves (2 spins and 30 couplings per cell, supercells of some thousands of spins): 29 s on 16 vCPUs (AMD EPYC).", "Together these used 5.6 vCPU-hours."]}}